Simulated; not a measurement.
{"formula": "SnMo6Se8", "space_group": "R-3", "property": "band gap", "method": {"name": "HSE06, without phonons or spin–orbit coupling, but for the values that name the coupling", "program": "dft", "known_error": "In our tests HSE06 closed several narrow gaps, of up to 0.3 eV, and an optical one of 0.75 eV. A zero can also be false where the real crystal has a lower symmetry."}, "notes": ["The calculation keeps the crystal's symmetry, so it could miss a gap that needs orbitals or charges to order, or atoms to pair."], "values": {"band_gap_eV": 0.0, "band_gap_with_spin_orbit_eV": 0.0}, "measured": ["Measured: band gap 0 eV (PbMo6S8 type, a metal, no gap)."], "structure": {"cell": {"a": 9.626, "c": 11.942}, "sites": [["Sn", "3a", 0, 0, 0], ["Mo", "18f", 0.0144, 0.1664, 0.4074], ["Se", "6c", 0, 0, 0.2406], ["Se", "18f", 0.0031, 0.3725, 0.2512]], "relaxed_in": "r²SCAN", "starting_structure": "a calculated one from the Materials Project"}, "ground_state": {"method": "r²SCAN", "program": "dft", "energy_above_hull_meV_per_atom": 28, "band_gap_eV": 0.0, "band_gap_with_spin_orbit_eV": 0.0, "magnetic_order": "none"}, "notes_on_the_results": {"notes": ["When HSE06 is made self-consistent with spin–orbit coupling, there is still no gap.", "The remaining notes are on the crystal's structure and ground state.", "The ground state's Fermi level lies about 0.3 eV below a gap of about 0.9 eV, with 2 holes between them for every 15 atoms."]}, "run_times": {"this_property": ["HSE06 single point with band energies (15 atoms, 54 k-points, bands at 7 k-points): 3.9 min on 16 vCPUs (AMD EPYC).", "HSE06 single point (15 atoms, 54 k-points): 1.7 min on 16 vCPUs (AMD EPYC).", "r²SCAN+SOC single point with band energies (15 atoms, 100 k-points, with a search for the band edges over many further k-points): 38 s on 16 vCPUs (AMD EPYC).", "HSE06+SOC single point with band energies (15 atoms, 54 k-points, bands at 2 k-points): 23 min on 16 vCPUs (AMD EPYC).", "Together these used 7.9 vCPU-hours."]}}